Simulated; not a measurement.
{"formula": "NaTl2PuI6", "space_group": "R3", "property": "relaxed structure and formation energy", "method": {"name": "r²SCAN+rVV10", "program": "dft", "known_error": "On compounds of Pa to Cm in our tests, with or without rVV10, it missed over 50 measured formation enthalpies by 0.07 to 0.08 eV per atom and 147 volumes by 2.2% on average."}, "notes": ["A learned potential took the relaxation's first steps, and DFT finished it. No distortion of lower symmetry was looked for, except any that an order of spins or orbitals brings, so the crystal may be unstable against one.", "The values with spin–orbit coupling rest on a further run, with no atom moved and the spins started along c. All the others leave it out. With Pa to Cm we haven't tested the coupling's effect on the formation energy against measurement, and it can differ much between functionals and between programs.", "The hull is built from a list of measured and predicted phases of these elements, in the same method. Most of those were relaxed by a learned potential and then loosely by DFT, which in a few left the potential's cell as it was.", "In our tests the cohesive energies of Th to Cm missed by up to 1 eV per atom.", "Without spin–orbit coupling, which lowers free atoms of Tl, Pb, Bi and Po, the cohesive energy is too high.", "The density takes Pu's mass number as 244.", "A label such as Tl1 counts that element's sites, in the structure's order.", "The formation energy is relative to bcc Na, hcp Tl, distorted δ-Pu (not its usual form, antiferromagnetic in r²SCAN+rVV10, unlike the real metal) and solid I₂.", "Our list of phases has no other structure of this formula, so none was compared.", "A partly filled 5f shell has several states in r²SCAN, and a calculation can end in one that is up to 0.1 eV per atom above the lowest, with another gap and another ranking of the magnetic orders.", "The moments on plutonium are the spins alone, without the orbital moment, which opposes the spin and is usually as large or larger. The real moments on plutonium, and their order, may be quite different, or they may vanish. With five 5f electrons plutonium's real moment is about 1 μB at most, and with six it is zero, so a larger spin here doesn't mean a larger real moment.", "Plutonium has no stable isotope, so this crystal is radioactive.", "With spin–orbit coupling a gap in r²SCAN+rVV10 is usually too narrow, so it needn't be nearer the real one than the gap without.", "r²SCAN+rVV10 can choose the wrong magnetic order, or give one to a crystal that really has none."], "caution": "Some of these results are doubtful; see the notes after them.", "structure": {"cell": {"a": 8.439, "c": 20.759}, "sites": [["Na", "3a", 0, 0, 0], ["Tl", "3a", 0, 0, 0.2083], ["Tl", "3a", 0, 0, 0.7162], ["Pu", "3a", 0, 0, 0.5045], ["I", "9b", 0.0172, 0.6174, 0.2601], ["I", "9b", 0.065, 0.3313, 0.091]], "relaxed_in": "r²SCAN+rVV10", "before_relaxation": {"source": "a calculated one from the Alexandria database", "space_group": "R3", "cell": {"a": 8.481, "c": 21.941}, "sites": [["Na", "3a", 0, 0, 0], ["Tl", "3a", 0, 0, 0.2017], ["Tl", "3a", 0, 0, 0.7077], ["Pu", "3a", 0, 0, 0.5048], ["I", "9b", 0.0223, 0.6209, 0.2586], ["I", "9b", 0.0682, 0.3368, 0.0923]]}}, "values": {"formation_energy_eV_per_atom": -1.123, "energy_above_hull_meV_per_atom": 26, "cohesive_energy_eV_per_atom": 2.95, "band_gap_eV": 1.02, "gap_is_direct": true, "least_direct_gap_eV": 1.02, "density_g_per_cm3": 5.59, "volume_Å3_per_atom": 42.68, "magnetic_order": "ferromagnetic", "kind_of_order_is_decided_in_this_method": false, "net_moment_μB_per_formula_unit": 5.0, "formation_energy_with_spin_orbit_eV_per_atom": -1.069, "band_gap_with_spin_orbit_eV": 0.87, "dimensions_of_bonding": 3, "is_polar": true, "nearest_neighbours_Å": {"Pu–I": 3.08, "Na–I": 3.12, "Tl–I": 3.47}, "neighbours": {"Na": "6 I (3 at 3.12 and 3 at 3.19 Å) [NaI₆ octahedron, angles 86 to 98°]", "Tl1": "6 I (3 at 3.47 and 3 at 3.54 Å)", "Tl2": "6 I (3 at 3.48 and 3 at 3.56 Å)", "Pu": "6 I (3 at 3.08 and 3 at 3.10 Å) [PuI₆ octahedron, angles 88 to 94°]", "I1": "1 Pu at 3.10 Å, 1 Na at 3.12 Å and 2 Tl at 3.47 and 3.56 Å", "I2": "1 Pu at 3.08 Å, 1 Na at 3.19 Å and 2 Tl at 3.48 and 3.54 Å"}, "lowest_mixture_of_other_formulas": [{"formula": "PuI3", "space_group": "Cmcm", "share_of_atoms": 0.4, "formation_energy_eV_per_atom": -1.414, "structure_is_from": "the Materials Project"}, {"formula": "TlI", "space_group": "Cmcm", "share_of_atoms": 0.4, "formation_energy_eV_per_atom": -0.724, "structure_is_from": "the Materials Project"}, {"formula": "NaI", "space_group": "Fm-3m", "share_of_atoms": 0.2, "formation_energy_eV_per_atom": -1.472, "structure_is_from": "the Materials Project"}], "energy_above_that_mixture_meV_per_atom": 26}, "notes_on_the_results": {"notes": ["Through its 6 I, Na shares a face with 1 Tl, edges with 3 Tl, and corners with 3 Tl and 6 Pu. Through its 6 I, Tl1 shares a face with 1 Na, edges with 3 Pu, and corners with 3 Na and 6 Tl (Tl–I–Tl 114 to 119°). Through its 6 I, Tl2 shares a face with 1 Pu, edges with 3 Na, and corners with 6 Tl (Tl–I–Tl 114 to 119°) and 3 Pu. Through its 6 I, Pu shares a face with 1 Tl, edges with 3 Tl, and corners with 6 Na and 3 Tl.", "The magnetic order is undecided, since the lowest states are too close to rank with confidence.", "A distortion to a lower symmetry strains the crystal by up to 0.4%, which is averaged out in the structure that is given.", "The band gap is direct, at the zone-boundary point k = (0.5, 0, 0.5). Both edges of the gap belong to the majority spin. The valence bands are as high at Γ, to within 0.01 eV. r²SCAN puts the filled 5f levels of plutonium too high and the empty ones too low, so the real gap may be much wider than r²SCAN's, as it was by 1.5 to 2 eV in our tests of three dioxides. Here k is in the reciprocal axes of the conventional cell.", "Spin–orbit coupling changes the gap by at most a third, and on average narrows the direct gaps by under a third of the least one, so the bands are taken not to be inverted by it."]}, "run_times": {"relaxation_and_ground_state": ["The learned potential PET-OMat, first guess at the structure, which DFT may not use (10 atoms): 8 s on 4 vCPUs (Intel Xeon).", "r²SCAN+rVV10 single point (10 atoms, 3×3×3 k-mesh, spin-polarised): 2.1 min on 4 vCPUs (Intel Xeon).", "r²SCAN+rVV10 single point, 7 runs (spin-polarised): from 28 s (10 atoms, 4×4×4 k-mesh, light settings) to 18 min (10 atoms, 5×5×5 k-mesh) on 16 vCPUs (Intel Xeon), summing to 45 min.", "r²SCAN+rVV10 relaxation, 6 runs (spin-polarised): from 3.0 min (10 atoms, 98 k-points, 2 steps) to 2.1 h (20 atoms, 60 k-points, 6 steps) on 16 vCPUs (Intel Xeon), summing to 3.4 h.", "r²SCAN+rVV10 single point with band energies, 4 runs (10 atoms, spin-polarised): from 5.6 min (3×3×3 k-mesh, bands at 16 k-points) to 20 min (5×5×5 k-mesh, bands at 119 k-points) on 16 vCPUs (Intel Xeon), summing to 60 min.", "r²SCAN+rVV10+SOC single point with band energies, 2 runs (10 atoms, 3×3×3 k-mesh): 15 min (bands at 16 k-points) and 36 min (with a search for the band edges over many further k-points) on 16 vCPUs (Intel Xeon).", "Together these used 96 vCPU-hours."]}}